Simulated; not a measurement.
{"formula": "V3Ge", "space_group": "Pm-3n", "property": "vacancy", "of": {"defect": "Ge vacancy", "charge": 0}, "method": {"name": "r²SCAN supercell, relaxed in a fixed cell", "program": "dft", "known_error": "In 25 pure metals the vacancy's energy was 0.3 eV from the measured one on average and up to 1.1 eV off; no alloy or metallic compound was checked, and of magnetic compounds only two oxides, whose O vacancies were 0.3 and 0.9 eV too high."}, "caution": "The crystal's structure or ground state is in some doubt; see the notes after the results.", "values": {"formation_energy_with_its_atom_put_in_its_element_eV": null, "element_as": null, "change_of_net_moment_muB": null}, "structure": {"cell": {"a": 4.735}, "sites": [["V", "6c", 0.25, 0, 0.5], ["Ge", "2a", 0, 0, 0]], "relaxed_in": "r²SCAN", "starting_structure": "a measured one from the Crystallography Open Database"}, "ground_state": {"method": "r²SCAN", "program": "dft", "energy_above_hull_meV_per_atom": 0, "magnetic_order": "ferromagnetic", "kind_of_order_is_decided_in_this_method": false}, "notes_on_the_results": {"notes": ["Its energy isn't settled. Its run on the final, finer k-points didn't finish, which leaves only its energy on the relaxation's. In a supercell of 64 atoms that repeats every 9.5 Å, the calculation gave 3.71 eV for the vacancy, against Ge (space group Fd-3m). The cell's net moment changed by −1.53 μB. A lone vacancy's energy in this crystal may be very different, so nothing here counts as a value. A learned potential (PET-OMat) gave DFT its first guess.", "The remaining notes are on the crystal's structure and ground state.", "The magnetic order is undecided, since the lowest states are too close to rank with confidence. DFT often gives a metal weak moments that the real one lacks, so this one's may not be real."]}, "run_times": {"this_property": ["The learned potential PET-OMat, relaxations of a supercell with a vacancy (63 atoms, 1 defect position): 26 s on 16 vCPUs (Intel Xeon).", "r²SCAN relaxation in a fixed cell, 6 runs (3×3×3 k-mesh, spin-polarised): from 8.2 min (63 atoms, 5 steps) to 2.7 h (63 atoms, 6 steps) on 16 vCPUs (AMD EPYC), summing to 7.7 h.", "r²SCAN single point, 4 runs (8 atoms, spin-polarised): from 14 s (6×6×6 k-mesh) to 56 s (2,048 k-points) on 4 vCPUs (AMD EPYC), summing to 2.2 min.", "r²SCAN single point (63 atoms, 3×3×3 k-mesh, spin-polarised): 38 min on 32 vCPUs (Intel Xeon).", "r²SCAN single point, with its SCF unconverged (63 atoms, 3×3×3 k-mesh, spin-polarised): 23 min on 16 vCPUs (AMD EPYC).", "r²SCAN single point, with its SCF unconverged (63 atoms, 256 k-points, spin-polarised): 4.8 h on 32 vCPUs (AMD EPYC).", "r²SCAN single point, out of memory (63 atoms, 256 k-points, spin-polarised): 6 s on 32 vCPUs (AMD EPYC).", "r²SCAN single point, unfinished (63 atoms, 256 k-points, spin-polarised): 5.0 h on 32 vCPUs (AMD EPYC).", "Together these used 463 vCPU-hours.", "Its runs, timed or not, include those on the perfect crystal, but not any shared ones behind its element's energy."]}}